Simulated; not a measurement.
{"formula": "LiZnAs", "space_group": "F-43m", "property": "Seebeck coefficient against doping and temperature", "of": {"carriers": "electrons"}, "method": {"name": "Boltzmann equation at a constant relaxation time, on r²SCAN's bands with spin–orbit coupling", "program": "The DFT code and BoltzTraP2 26.3.1", "known_error": "In our only tests with gaps over 1 eV in r²SCAN, on three oxides and TiCoSb, whose gaps reach 2.2 eV, it fell short of all 14 measured coefficients, typically by a third."}, "notes": ["BoltzTraP2 interpolated the bands from 118 k-points that symmetry leaves distinct, and misses further points near the edges by about 1 meV.", "Each mass is that of one parabolic band with as many electrons and the same conductivity or Seebeck coefficient.", "While one sign of carrier conducts, the coefficient depends on how the relaxation time changes with energy, and not on its length. The second set of values has scattering in proportion to the density of states, which in doped crystals missed measurements by more, nearly always falling short, and sometimes had the wrong sign.", "Doping only moves the Fermi level in the static crystal's bands, which is crude at 10²¹ per cm³. Phonon drag and polarons are left out, and whether the crystal can be so doped or so heated isn't calculated.", "The remaining notes are on the crystal's structure and ground state.", "The gap in r²SCAN is typically 20 to 30% too narrow, by our tests."], "caution": "Some of these results are doubtful; see the notes after them.", "structure": {"cell": {"a": 5.905}, "sites": [["Li", "4a", 0, 0, 0], ["Zn", "4b", 0.5, 0.5, 0.5], ["As", "4c", 0.25, 0.25, 0.25]], "relaxed_in": "r²SCAN", "starting_structure": "a calculated one from the Materials Project"}, "values": {"net_doping_per_cm3": [1e+18, 1e+19, 1e+20, 1e+21], "seebeck_coefficient_microvolt_per_K": {"300 K": [-196, -81, -75, null], "600 K": [-339, -197, -132, null], "900 K": [-476, -302, -182, null]}, "seebeck_coefficient_with_scattering_by_density_of_states_microvolt_per_K": {"300 K": [-142, -12, 5, null], "600 K": [-232, -63, 23, null], "900 K": [-314, -130, -4, null]}, "conductivity_over_relaxation_time_1e18_per_ohm_m_s": {"300 K": [0.28, 2.2, 12, null], "600 K": [0.21, 1.7, 11, null], "900 K": [0.15, 1.4, 10, null]}, "undoped_seebeck_coefficient_microvolt_per_K": {"600 K": -514, "900 K": -280}, "undoped_seebeck_coefficient_with_scattering_by_density_of_states_microvolt_per_K": {"600 K": -924, "900 K": -606}, "undoped_conductivity_over_relaxation_time_1e18_per_ohm_m_s": {"600 K": 5.5e-05, "900 K": 0.0042}, "undoped_carriers_of_each_sign_per_cm3": {"600 K": 190000000000000.0, "900 K": 2e+16}, "fermi_level_above_the_conduction_band_bottom_eV": {"300 K": [0.02, 0.15, 0.3, null], "600 K": [-0.05, 0.1, 0.28, null], "900 K": [-0.17, 0.02, 0.24, null]}, "conductivity_mass_in_electron_masses": {"300 K": [0.1, 0.13, 0.24, null], "600 K": [0.13, 0.16, 0.26, null], "900 K": [0.19, 0.21, 0.27, null]}, "seebeck_mass_in_electron_masses": {"300 K": [0.093, 0.13, 0.56, null], "600 K": [0.15, 0.22, 0.55, null], "900 K": [0.29, 0.35, 0.59, null]}, "highest_power_factor_over_relaxation_time_1e10_W_per_m_K2_s": {"300 K": 6.6, "600 K": 22, "900 K": 53}, "doping_at_that_power_factor_per_cm3": {"300 K": 1e+20, "600 K": 3e+20, "900 K": 6e+20}, "seebeck_coefficient_at_that_power_factor_microvolt_per_K": {"300 K": -68, "600 K": -93, "900 K": -102}, "with_a_coefficient_of_at_least_100_microvolt_per_K": {"highest_power_factor_over_relaxation_time_1e10_W_per_m_K2_s": {"300 K": 1.2, "600 K": 22}, "doping_at_that_power_factor_per_cm3": {"300 K": 5e+18, "600 K": 2e+20}, "seebeck_coefficient_at_that_power_factor_microvolt_per_K": {"300 K": -100, "600 K": -100}}, "gap_of_these_bands_eV": 1.13}, "ground_state": {"method": "r²SCAN", "program": "dft", "energy_above_hull_meV_per_atom": 0, "magnetic_order": "none"}, "notes_on_the_results": {"notes": ["The bands have a gap of 1.13 eV, against a gap of 1.22 eV without spin–orbit coupling.", "Within 0.3 eV of their bottom, the conduction bands have minima at Γ (one valley) and at X (3 valleys, 0.22 eV higher). Valleys with a barrier of under 15 meV between them count as one.", "The undoped values hang on the gap, and the coefficient above all on the assumption that electrons and holes have the same relaxation time. At 600 and 900 K they hold only for a perfect crystal, since a real one's defects can outnumber so few carriers. At 600 K the coefficient can be tens of μV/K off, since the sums count no state over 18 kT from the Fermi level. At 300 K the gap is too wide for the sums to give them.", "A null Seebeck coefficient at one doping is where the Fermi level would lie over 0.5 eV beyond the gap, which wasn't calculated.", "The highest power factor is sought among the dopings of 10¹⁷ to 10²¹ per cm³ that give the coefficient the carriers' own sign, and leave the Fermi level within 0.5 eV of the gap. At 900 K it is still rising at one of those limits. At 300 and 600 K its coefficient is under 100 μV/K in size, so the carriers' own conduction of heat would leave a poor thermoelectric.", "The remaining notes are on the crystal's structure and ground state.", "Learned potentials relaxed some other structures of this formula and put them higher, and DFT didn't calculate them, so one may still be lower."]}, "run_times": {"this_property": ["r²SCAN+SOC single point with band energies, 4 runs (3 atoms, 6×6×6 k-mesh): from 5 s (bands at 7 k-points) to 13 s (bands at 72 k-points) on 4 vCPUs, summing to 32 s.", "BoltzTraP2, band interpolation and Boltzmann transport (3 atoms, 8 bands, 118 irreducible k-points): 23 s on 4 vCPUs (AMD EPYC).", "BoltzTraP2, band interpolation and search for valleys (3 atoms, 8 bands, 118 irreducible k-points): 35 s on 4 vCPUs (AMD EPYC).", "Together these used 6.0 vCPU-minutes."]}}